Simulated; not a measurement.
{"formula": "Nb3Au", "space_group": "Pm-3n", "property": "sound speeds, the Debye temperature, and rough estimates of the thermal conductivity", "method": {"name": "Christoffel's equation for sound, starting from the crystal as relaxed in PBE", "program": "dft", "run_in": "PBE", "by_quantity": ["Debye temperature, longitudinal speed of sound, transverse speed of sound: PBE, from the elastic constants"], "in_general": "The elastic constants, from strained cells in the ground state's own method, give the speeds and the Debye temperature. Cahill's model gives the conductivity of a glass, and Slack's formula a rough one for the crystal, with no scattering calculated and the anharmonicity guessed from Poisson's ratio. In our test on 51 measured crystals, with r²SCAN's elastic constants, Slack's was typically off by a factor of 2.6, either way. The ground state's own program gives the stresses. Our own scripts fit the elastic constants to them, and apply the published formulas."}, "values": {"longitudinal_sound_speed_of_a_polycrystal_in_km/s": 4.92, "shear_sound_speed_of_a_polycrystal_in_km/s": 2.38, "Debye_mean_of_the_sound_speeds_in_km/s": 2.61, "highest_sound_speed_in_any_direction_in_km/s": 5.55, "lowest_sound_speed_in_any_direction_in_km/s": 1.91, "acoustic_impedance_of_a_polycrystal_in_MRayl": 54.2, "Debye_temperature_from_the_elastic_constants_in_K": 297, "least_lattice_thermal_conductivity_at_300_K_by_Cahill's_model_in_W/(m_K)": 0.72, "lattice_thermal_conductivity_at_300_K_by_Slack's_formula_in_W/(m_K)": null}, "structure": {"cell": {"a": 5.236}, "sites": [["Nb", "6c", 0.25, 0, 0.5], ["Au", "2a", 0, 0, 0]], "relaxed_in": "PBE", "starting_structure": "a measured one from the Crystallography Open Database"}, "notes_on_the_results": {"notes": ["Sound, from the elastic constants by the DFT code's PBE: in a polycrystal 4.92 km/s lengthwise and 2.38 in shear, from a bulk modulus of 183 GPa, a shear modulus of 62.4 GPa and a density of 11.01 g/cm³. Its acoustic impedance is 54.2 MRayl.", "The three waves' speeds in km/s are 5.55, 1.91 and 1.91 along a. Over all directions they range from 1.91 to 5.55.", "Debye temperature: 297 K, from a mean speed of 2.61 km/s, which is over the single crystal's directions and weights the slowest waves most.", "Cahill's model gives 0.72 W/(m K) at 300 K for the conductivity that its lattice would have as a glass, which is roughly the least that it could have.", "In PBE it is a metal, whose electrons carry and scatter heat, so Slack's estimate is left out."]}, "run_times": {"this_calculation": ["PBE relaxation in a fixed cell for the elastic constants, 2 runs (8 atoms, 13×13×13 k-mesh): 28 s (5 steps) and 29 s (4 steps) on 16 vCPUs (AMD EPYC)."]}}